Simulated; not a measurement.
{"formula": "Sc8IrIn2", "space_group": "Immm", "property": "plasma frequency and Fermi velocity", "method": {"name": "r²SCAN", "program": "The DFT code and BoltzTraP2 26.3.1", "known_error": "In our tests on 28 metals, its plasma frequencies missed the measured ones by 13% in the median and were mostly too high, most of all in the magnets Fe and FeSn, at 1.7 and 2.6 times the measured."}, "notes": ["BoltzTraP2 interpolated the bands from 392 irreducible k-points. The sums over the Fermi surface are at 300 K, without spin–orbit coupling. The plasma frequency is Drude's, unscreened. All electrons are taken to have one mean free path λ, which isn't calculated. Correlations that make electrons heavier are left out.", "These are the figures of the magnetic order that is given, and can change much with that order.", "The remaining notes are on the crystal's structure and ground state.", "r²SCAN can give a metal moments that are too large, or that the real one lacks, and can choose the wrong order."], "structure": {"cell": {"a": 5.048, "b": 6.605, "c": 14.847}, "sites": [["Sc", "4g", 0, 0.2456, 0], ["Sc", "4i", 0, 0, 0.1866], ["Sc", "8l", 0, 0.2379, 0.3706], ["Ir", "2b", 0, 0.5, 0.5], ["In", "4j", 0.5, 0, 0.3143]], "relaxed_in": "r²SCAN", "starting_structure": "a calculated one from the Alexandria database"}, "values": {"plasma_frequency_eV": 2.12, "rms_fermi_velocity_1e5_m_per_s": 2.48, "resistivity_times_mean_free_path_1e-16_ohm_m2": 29.6, "lowest_plasma_frequency_eV": 1.63, "highest_plasma_frequency_eV": 2.62, "resistivity_times_mean_free_path_along_best_axis_1e-16_ohm_m2": 19.8, "resistivity_times_mean_free_path_along_worst_axis_1e-16_ohm_m2": 52.9, "spin_polarisation_of_current_percent": 20}, "ground_state": {"method": "r²SCAN", "program": "dft", "energy_above_hull_meV_per_atom": 60, "magnetic_order": "ferromagnetic"}, "notes_on_the_results": {"notes": ["The plasma frequency is 2.62 eV along b, 2.00 along a and 1.63 along c, with a root mean square of 2.12.", "The resistivity times λ is 19.8 × 10⁻¹⁶ Ω m² along b, 31.3 along a and 52.9 along c, with a harmonic mean of 29.6.", "The mean plasma frequency is 1.65 eV for the majority spin and 1.34 eV for the minority spin, which add in squares. In these sums the two spins have 0.45 and 0.18 states per eV and atom, with root-mean-square velocities of 2.27 and 2.94 × 10⁵ m/s. With one relaxation time, the current's spin polarisation is 20%, in favour of the majority spin."]}, "run_times": {"this_property": ["r²SCAN single point with band energies, 5 runs (11 atoms, 480 k-points, spin-polarised): from 39 s (bands at 65 k-points) to 58 s (bands at 320 k-points) on 16 vCPUs (AMD EPYC), summing to 4.1 min.", "BoltzTraP2, band interpolation and Boltzmann transport, 3 runs (11 atoms, 16 bands): from 5 s (65 irreducible k-points) to 8 s (392 irreducible k-points) on 4 vCPUs (AMD EPYC), summing to 18 s.", "Together these used 67 vCPU-minutes."]}}